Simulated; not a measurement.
{"material": "Ni(111) on CeO₂(111) (fluorite structure)", "family": "metal films on oxides and halides", "design": {"metal": "Ni(111)", "substrate": "CeO2(111)"}, "interface": "Ni(111) on CeO₂(111) (fluorite structure)", "metal_structure": "fcc", "model": "A clean film on a clean face, at 0 K. It is strained to a common cell with at least six of its atoms to a layer, and never to a smaller one or a multiple of that, even where the two lattices match, so it usually meets the face at many different sites. The work of adhesion is the work to part them, or twice the metal's surface energy if that is less. The contact angle follows from it by the Young–Dupré equation.", "method": "r²SCAN+rVV10 with PAW at 450 eV, in the DFT code. The learned potential PET-MAD searched for the face's reconstruction and the film's placing, and DFT relaxed the lowest that it found, with the ceramic's lower half held and the film's outer layers rigid. There is no dipole correction. Each material's crystal and surface energy, and an insulator's band edges, were calculated once beforehand, and aren't among this design's timed runs.", "check_against_measurements": {"summary": "The work of adhesion was compared with published wetting, mostly read at second hand (Harding 1970, Ogino 1973, Li 1992, Gladkikh 2015, and others). Nearly all is of liquid drops, whose works were divided by 0.78, the median ratio of the liquids' measured tensions to the calculated surface energies. On 46 pairs, changes were 0.73 J/m² off, against 0.84 for predicting none, but changes of substrate alone were no better than predicting none, and Fe, Co and Ni on silica came out about 1 J/m² too low. So the least change is supported only for a change of metal. A single contact angle, fitted to all pairs, does better, at 0.60. Pairs that reacted in the laboratory were left out, though some are allowed here, such as Ti on MgO. The angle was not scored, and the height and the barrier are unchecked. Three pairs that were found later, on Y₂O₃ and BaTiO₃, were missed by 0.4 to 0.6 J/m², and leave those figures nearly as they are. Only 16 of the listed crystals were compared, so the rest are unchecked, as are films of Sb, Bi and compounds.", "properties": {"work of adhesion": {"bar": "missed, with an error in a change of 0.73 J/m² where at most 0.45 was allowed, and 73% of signs right where 80% were needed", "least_change_taken_as_resolved": "0.8 J/m²"}}, "failed": {"a work of adhesion's change between two substrates": "an error in a change of 0.68 J/m², against a bar of 0.45 and 0.60 for predicting no change"}}, "warnings": ["A barrier below about 1 eV may be no barrier at all, since r²SCAN's Fermi level stops near its own conduction edge, which lies up to 0.8 eV below HSE06's.", "The pair was screened for reactions by a potential with no spin, which can miss this metal's.", "There is no Hubbard U, and no spin unless the metal is a magnet, so electrons that pass to the oxide's cations are poorly described."], "work_of_adhesion_J_per_m2": 1.86, "work_to_part_J_per_m2": 1.86, "work_to_part_before_sides_relax_J_per_m2": 2.83, "work_to_part_by_PET_MAD_J_per_m2": 1.68, "given_back_as_sides_relax_J_per_m2": {"film": 0.05, "ceramic": 0.92}, "contact_angle_degrees": 104, "metal_surface_energy_J_per_m2": 2.47, "ceramic_surface_energy_mean_of_both_faces_J_per_m2": 1.06, "first_layer_above_highest_ceramic_atom_angstrom": 1.43, "first_layer_to_nearest_ceramic_atom": {"Ni–O": {"least_angstrom": 1.89, "mean_angstrom": 2.01, "film_atoms": 7, "film_atoms_near_the_least": 7, "near_means_within_angstrom": 0.35}, "Ni–Ce": {"least_angstrom": 2.91, "mean_angstrom": 3.1, "film_atoms": 7, "film_atoms_near_the_least": 6, "near_means_within_angstrom": 0.35}}, "in_the_top_angstrom_of_a_cell_of_the_bare_face": "1 O and 1 Ce", "area_angstrom2": 38.2, "film_principal_strains": [0.0238, 0.0238], "angle_as_laid_between_film_shortest_in_plane_bond_and_face_shortest_repeat_degrees": 10.9, "k_mesh": [5, 5, 1], "electron_barrier_with_HSE06_edges_eV": 0.81, "ceramic_HSE06_gap_on_its_mesh_eV": 3.7, "barrier_range_over_the_middle_atoms_eV": 0.4, "barrier_definition": "The bulk's HSE06 conduction edge, lined up on the electrostatic potential at the slab's middle atoms, less the slab's r²SCAN+rVV10 Fermi level. The range is the span of those atoms' line-ups. That span is between single sites of a thin, relaxed slab, and isn't the mean's error. In 173 test designs the innermost atoms alone moved the mean by at most about 0.25 eV.", "bulk_HSE06_and_r2SCAN_edges_seconds_on_16_CPUs": 5, "structure_relaxed_by_PET_MAD": {"cell_angstrom": [[0.0, 6.639, 0.0], [-5.75, -3.32, 0.0], [0.0, 0.0, 26.589]], "elements": ["O", "O", "O", "Ce", "Ce", "Ce", "O", "O", "O", "O", "O", "O", "Ce", "Ce", "Ce", "O", "O", "O", "O", "O", "O", "Ce", "Ce", "Ce", "O", "O", "O", "Ni", "Ni", "Ni", "Ni", "Ni", "Ni", "Ni", "Ni", "Ni", "Ni", "Ni", "Ni", "Ni", "Ni", "Ni", "Ni", "Ni", "Ni", "Ni", "Ni", "Ni", "Ni", "Ni", "Ni", "Ni", "Ni", "Ni", "Ni"], "positions_angstrom": [[-0.001, 2.213, 5.5], [-3.835, 2.213, 5.5], [-1.918, -1.107, 5.5], [-1.918, 1.107, 6.263], [-0.002, 4.426, 6.263], [-3.835, -2.213, 6.263], [-3.834, -0.0, 7.05], [-1.918, 3.319, 7.05], [-0.001, -0.0, 7.05], [-1.918, 1.106, 8.576], [-0.001, 4.426, 8.576], [-3.834, -2.214, 8.576], [-3.833, 0.0, 9.373], [-1.917, 3.32, 9.373], [0.0, 0.0, 9.373], [0.016, 2.253, 10.215], [-3.86, 2.202, 10.206], [-1.895, 5.504, 10.212], [-3.741, -0.007, 11.835], [-1.972, 3.285, 11.826], [-0.017, 0.049, 11.792], [0.02, 2.239, 12.507], [-3.87, 2.221, 12.5], [-1.899, -1.138, 12.536], [-1.765, 1.153, 13.811], [0.014, 4.432, 13.256], [-3.908, -2.22, 13.649], [-6.378, 3.564, 15.172], [-5.546, 1.18, 15.094], [-4.623, 5.468, 15.164], [-7.967, 1.674, 15.271], [-7.172, 5.928, 15.177], [-9.632, -0.16, 15.17], [-8.826, 4.073, 15.164], [-6.051, 4.995, 17.143], [-5.268, 2.614, 17.086], [-4.424, 6.901, 17.082], [-7.712, 3.106, 17.169], [-6.872, 0.693, 17.127], [-9.354, 1.201, 17.19], [-8.557, 5.484, 17.144], [-5.792, 6.414, 19.088], [-4.971, 4.042, 19.088], [-4.149, 1.671, 19.088], [-7.435, 4.517, 19.088], [-6.613, 2.146, 19.088], [-9.078, 2.62, 19.088], [-8.256, 0.248, 19.088], [-6.34, 3.568, 21.089], [-5.518, 1.197, 21.089], [-4.697, 5.465, 21.089], [-7.982, 1.671, 21.089], [-7.161, 5.939, 21.089], [-9.625, -0.226, 21.089], [-8.804, 4.043, 21.089]]}, "structure_relaxed_by_DFT": {"cell_angstrom": [[0.0, 6.639, 0.0], [-5.75, -3.32, 0.0], [0.0, 0.0, 26.589]], "elements": ["O", "O", "O", "Ce", "Ce", "Ce", "O", "O", "O", "O", "O", "O", "Ce", "Ce", "Ce", "O", "O", "O", "O", "O", "O", "Ce", "Ce", "Ce", "O", "O", "O", "Ni", "Ni", "Ni", "Ni", "Ni", "Ni", "Ni", "Ni", "Ni", "Ni", "Ni", "Ni", "Ni", "Ni", "Ni", "Ni", "Ni", "Ni", "Ni", "Ni", "Ni", "Ni", "Ni", "Ni", "Ni", "Ni", "Ni", "Ni"], "positions_angstrom": [[-0.001, 2.213, 5.5], [-3.835, 2.213, 5.5], [-1.918, -1.107, 5.5], [-1.918, 1.107, 6.263], [-0.002, 4.426, 6.263], [-3.835, -2.213, 6.263], [-3.834, -0.0, 7.05], [-1.918, 3.319, 7.05], [-0.001, -0.0, 7.05], [-1.918, 1.106, 8.576], [-0.001, 4.426, 8.576], [-3.834, -2.214, 8.576], [-3.833, 0.0, 9.373], [-1.917, 3.32, 9.373], [0.0, 0.0, 9.373], [0.003, 2.249, 10.225], [-3.856, 2.196, 10.224], [-1.88, 5.521, 10.224], [-3.756, -0.03, 11.836], [-1.963, 3.291, 11.831], [0.02, 0.081, 11.832], [0.012, 2.262, 12.496], [-3.848, 2.199, 12.497], [-1.862, -1.112, 12.5], [-1.863, 1.133, 13.792], [0.021, 4.433, 13.243], [-3.796, -2.2, 13.808], [-6.524, 3.5, 15.231], [-5.675, 1.135, 15.134], [-4.787, 5.408, 15.264], [-8.164, 1.567, 15.28], [-7.295, 5.856, 15.236], [-9.804, -0.23, 15.269], [-8.951, 4.017, 15.233], [-6.197, 4.946, 17.222], [-5.406, 2.56, 17.169], [-4.562, 6.848, 17.169], [-7.848, 3.026, 17.225], [-7.02, 0.652, 17.175], [-9.496, 1.144, 17.274], [-8.692, 5.416, 17.224], [-5.931, 6.361, 19.179], [-5.11, 3.99, 19.179], [-4.289, 1.619, 19.179], [-7.574, 4.464, 19.179], [-6.753, 2.093, 19.179], [-9.217, 2.567, 19.179], [-8.396, 0.196, 19.179], [-6.479, 3.516, 21.18], [-5.658, 1.144, 21.18], [-4.836, 5.413, 21.18], [-8.122, 1.619, 21.18], [-7.3, 5.887, 21.18], [-9.765, -0.278, 21.18], [-8.943, 3.99, 21.18]]}, "notes_on_the_results": {"warnings": ["The ceramic's top, from which the height is taken, is at its highest O, and 0.56 Å above the bare face's. Of the atoms in its outer 1 Å, 2 of 3 O have risen by 0.55 to 0.56 Å. The rest have kept their heights within 0.1 Å."]}, "run_times": ["search of a film's placings with PET-MAD (55 atoms): 48 s on 16 vCPUs (AMD EPYC).", "r²SCAN+rVV10 relaxation of a slab, 4 runs (27 to 55 atoms): 65 to 5,970 s each on 16 vCPUs (AMD EPYC).", "r²SCAN+rVV10 relaxation of a slab, 2 runs (28 atoms): 143 to 284 s each on 16 vCPUs (AMD EPYC).", "r²SCAN+rVV10 levels of a slab (55 atoms): 1,329 s on 16 vCPUs (AMD EPYC)."]}